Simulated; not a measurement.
{"formula": "Mg2V2O7", "space_group": "P2_1/c", "property": "point defect", "of": {"defect": "Mo on V's site", "site": ["V", "4e", 0.3595, 0.7419, 0.0308]}, "method": {"name": "r²SCAN supercell at one k-point, searched from several starting structures in PBEsol, relaxed in VASP, given its energies by single points in our DFT code, corrected for its size, and set against HSE06's band edges", "program": "VASP 6.6.1 for the supercells' structures, with our DFT code for their energies, our DFT code for the band edges and the permittivity, and pydefect 0.10.1 for the correction", "known_error": "Twenty donors' levels were 0.15 eV from measured ones on average, but the seven deeper than 0.1 eV were 0.4 off and the worst 1.4; formation energies were 0.5 eV off for Schottky and Frenkel pairs, nearly all in halides, and a like calculation of neutral oxygen vacancies was 0.8 eV off. All those tests but the oxygen vacancies' had VASP's energies for the supercells, and not our DFT code's. The cells weren't relaxed again in our DFT code, which would usually change the energies only slightly. A capture's relaxation and emission peak are more sensitive to that."}, "notes": ["Charges from +1 to −1 were calculated, in a supercell of 88 atoms whose images lie 10.5 Å apart. There, at one mean-value k-point, away from Γ, VASP relaxed eleven defect structures with PBEsol, and then, with r²SCAN, the best at each charge that the defect held. A relaxation stops, often at its first step in the second functional, once it is predicted to gain under 4 meV more in the first or 8 meV in the second, and that gain is counted. One that runs out of steps may have up to 50 meV left. The size correction (after Kumagai and Oba) uses a static permittivity of 7.2 to 9.2 by axis. Of two sites it is on the one that is lowest at a charge of +1, by 0.07 eV in PBEsol. Its other charges were started only there, and on another site its levels may differ.", "Only the nearest neighbours are listed, so longer bonds may be left out. In such a compound of V, HSE06's gap may be too wide as well as too narrow, and the levels' depths err with it. The edges' error also passes into the formation energies of charged states, and of those with a shallow or localised carrier.", "The remaining notes are on the crystal's structure and ground state.", "In our tests on thirteen oxides of pentavalent V, the gap in r²SCAN was from 13% narrower than the measured one to 30% wider, and more often wider."], "caution": "Some of these results are doubtful; see the notes after them.", "values": {"host_band_gap_eV": 4.78, "stable_charges": [1, 0], "further_charges_may_be_stable": true, "transition_levels": [{"charges": "+1/0", "above_valence_band_eV": 3.69, "below_conduction_band_eV": 1.09}], "formation_energy_with_fermi_level_at_valence_band_top_eV": {"+1": -2.51, "0": 1.18}, "formation_energy_with_fermi_level_in_mid_gap_eV": -0.12, "growth_for_these_energies": {"favours_the_defect": "most", "chemical_potentials_from_elements_at_0_K_eV": {"Mo": -2.12, "V": -3.56}, "in_equilibrium_with": ["solid Mg₃V₂O₈ from the Materials Project", "solid V₆O₁₁ from the Materials Project", "solid MgMoO₄ from the Materials Project"]}, "unpaired_electrons": {"+1": 0, "0": 1}, "capture_of_a_carrier": {"charge_before": 0, "captures": "hole", "zero_phonon_line_eV": 3.69, "relaxation_energy_eV": 0.57, "mean_phonon_energy_meV": 91, "huang_rhys_factor": 6.2, "classical_barrier_to_nonradiative_capture_eV": 4.31, "emission_peak_if_radiative_eV": 3.12, "emission_width_at_300_K_eV": 0.55}}, "structure": {"cell": {"a": 6.602, "b": 8.388, "c": 9.457, "beta": 100.71}, "sites": [["Mg", "4e", 0.1469, 0.1215, 0.4637], ["Mg", "4e", 0.3077, 0.1105, 0.1811], ["V", "4e", 0.1931, 0.02, 0.8143], ["V", "4e", 0.3595, 0.7419, 0.0308], ["O", "4e", 0.0288, 0.0781, 0.2472], ["O", "4e", 0.149, 0.6216, 0.9956], ["O", "4e", 0.1718, 0.1309, 0.9598], ["O", "4e", 0.2519, 0.1406, 0.6845], ["O", "4e", 0.3226, 0.6278, 0.652], ["O", "4e", 0.3917, 0.6297, 0.3767], ["O", "4e", 0.4295, 0.1307, 0.399]], "relaxed_in": "r²SCAN", "starting_structure": "a measured one from the Crystallography Open Database"}, "ground_state": {"method": "r²SCAN", "program": "our DFT code", "energy_above_hull_meV_per_atom": 0, "magnetic_order": "none"}, "notes_on_the_results": {"notes": ["Aligned by the mean electrostatic potential, HSE06's valence-band top lies 0.71 eV below r²SCAN's, and its conduction-band bottom 0.55 eV above r²SCAN's, whose gap is 3.52 eV with the supercell's settings. Unless it is said below, a deep level stays put while those edges move, so its depth changes by that edge's shift.", "The formation energies and levels are from single points in our DFT code with r²SCAN, at the same k-point, on the structures that VASP relaxed: the perfect cell's and the defect's at charges of +1, 0 and −1. The elements' energies are our DFT code's too, as the chemical potentials are. The structures, the spins, the orbitals that decide which states count and the relaxation that follows a capture are VASP's. So are r²SCAN's own gap and band edges above, and the energy by which the perfect crystal traps a carrier, which therefore compares only roughly with the energies here.", "At a charge of +1, it has 4 O at 1.70 to 1.87 Å, where V had 4 O at 1.64 to 1.86 Å. At a charge of 0, with one unpaired electron and 61% of the atoms' spin on one Mo and one V, it has 4 O at 1.74 to 1.91 Å, where V had 4 O at 1.64 to 1.86 Å.", "At a charge of 0 the defect can capture a hole from the valence-band top, which frees 3.69 eV. The atoms then move, by 1.2 amu^½ Å in mass-weighted distance, and give 0.57 eV to phonons, so the emission peaks at 3.12 eV. Of that relaxation, 0.28 eV is the correction for the cell's size, mostly for the ions' polarisation beyond it. The motion and its forces are only those within the cell. By the forces that set off that motion, the phonons' mean energy is 91 meV, and so the Huang–Rhys factor is 6.2. That makes the band 0.53 eV wide at half its height in the cold, and 0.55 eV at 300 K. The two states' parabolas cross 4.3 eV up, which is the classical barrier to capture without light. Any error in HSE06's gap passes into these energies. Stiff modes rule the phonons' mean energy, so the Huang–Rhys factor is a lower bound. This isn't the light of a transition within Mo's own d or f shells, which wasn't calculated. The hole is taken from its band's edge, though by this method it first traps itself in this crystal, by 0.53 eV, which would lower the zero-phonon line by as much. In our tests in GaN, this method's emission peaks were 0.15 to 0.9 eV too low.", "Where Mo has a partly filled d or f shell, its levels are less sure, since r²SCAN misplaces such a shell. At a charge of −1 the extra electrons spread widely from each of the search's usual starting structures that settled in PBEsol, whose conduction band lies too low. A DX centre isn't ruled out.", "These numbers aren't settled, and are only for information. With the Fermi level at the valence-band top, the formation energy came out at 6.78 eV at a charge of −1.", "O₂ is taken as no richer than at 1000 K and 1 bar, and all else is at 0 K. With the Fermi level less than 2.51 eV above the valence-band top its energy is below zero, so it would form until it had pushed the Fermi level back."]}, "run_times": {"this_property": ["Our DFT code, r²SCAN single point (44 atoms, 24 k-points): 8 s on 16 vCPUs (AMD EPYC).", "Our DFT code, HSE06 single point with band energies (44 atoms, 12 k-points, bands at 3 k-points): 3.8 min on 16 vCPUs (AMD EPYC).", "Our DFT code, r²SCAN single point with band energies (44 atoms, 36 k-points, bands at 4 k-points): 12 s on 16 vCPUs (AMD EPYC).", "Our DFT code, r²SCAN DFPT Γ-point phonons, permittivity and Born charges with their ground state (44 atoms, 24 k-points, further k-points of its own for the field's response): 3.5 min on 16 vCPUs (AMD EPYC).", "pydefect, finite-size charge corrections, 13 runs: 2 to 3 s each on 4 vCPUs (AMD EPYC), summing to 30 s.", "Our DFT code, r²SCAN single point, 4 runs (88 atoms, 1 k-point): from 50 s (spin-polarised) to 65 s on 4 vCPUs (Intel Xeon), summing to 3.8 min.", "Its runs, timed or not, include those on the perfect crystal, and any on an element, but not those behind its hull of competing phases."]}}